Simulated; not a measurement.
{"material": "amorphous Zr₂Al₂O₇", "defect": "Co in place of Al", "method": "These results are calculated by density functional theory, in the hybrid HSE06 unless a key names another functional. The film is modelled by 6 periodic cells, with no surface, which were chosen from 8 for a low energy and a wide gap. First the learned potential PET-MAD-S 1.6 quenched them from the melt at about 60 K/ps, with springs to keep hot anions from pairing. r²SCAN then aged each by keeping whichever of over 100 local disturbances lowered it, and r²SCAN+rVV10 relaxed it to zero stress. Plain r²SCAN then relaxed its atoms once more. Each site is a random Al atom of a cell. The film only relaxes about the defect, and isn't melted or annealed with it, so an impurity that was there during growth may be bonded otherwise. Our plane-wave PAW DFT code relaxed each charge at fixed volume and spin, first in r²SCAN (500 eV) from distorted starts and from the neighbouring charges' structures, and then in HSE06 (450 eV) from the best of those, at Γ. Spin–orbit coupling and zero-point motion are left out. Charged cells have Kumagai and Oba's correction, and vertical levels that of Gake et al., both in our own code, with the film's dielectric constants from perturbation theory in r²SCAN, at Γ in one to three of its cells.", "known_error": "In our tests, mostly on vacancies, H and main-group guests in oxides and nitrides, a site's thermodynamic level in HSE06 moved by 0.05 eV in VASP at the same structures (root mean square), by 0.2 in a cell four times as large, and by 0.2 with 60% more starts, which moved a mean of six sites by 0.1. Most hardly moved, and a few by 1 eV or more. Those starts moved HSE06's vertical levels by 0.4 eV, and formation energies in both HSE06 and r²SCAN by 0.2, apart from two sites in Si₃N₄. Where we compared them, HSE06's gaps of such cells lay from about 1.5 eV under measured ones (SiO₂ and AlN) to about 1 over (Nb₂O₅), so whether a level near an edge is in a real film's gap isn't settled.", "check_against_measurements": "In HSE06, eleven vertical levels in amorphous oxides were 0.9 eV from measured absorption, photoemission and detrapping energies (root mean square), which misses our bar of 0.6, though an absorption also has the attraction that these leave out. The error in a change was 1.2 eV, against 2.1 for predicting none. HSE06's thermodynamic levels in two silicate glasses failed against redox potentials in melts: under 80% of pairs were in order, and changes were worse than predicting none. A melt compensates each charge and these cells don't, and the errors follow the defect's charge, by about 1 eV for each unit.", "definitions": "A level is the Fermi level at which two relaxed charges are equal in energy, whatever barrier lies between them. A vertical level keeps the atoms of its first charge, and has no attraction between electron and hole. Each method's edges are its own highest filled and lowest empty levels of the same cell with nothing added. They can be tail states, and they and the film's own traps can lie on the miscoordinated atoms that a fast quench leaves. U is the level at which a charge gains an electron less that at which it loses one. It is given only at sites where every carrier is on or beside the defect, and the spin on the Co changes in both steps with no bond between anions made or broken, so its mean needn't be the difference of the mean levels. A carrier counts as spread if under about half of it lies in a sphere of 15 atoms' volume. So small a cell can't hold a shallow, hydrogen-like state. A state with no unpaired electron is spin-restricted. Each method has its own state of each charge, which is the lowest that it found, except that one with a spread carrier has to be 0.7 eV lower to count, and one with a carrier trapped elsewhere 0.5 eV. Charges that weren't tried can be lower, as the film itself can trap further carriers. A bond is any contact within 0.45 Å of the covalent radii's sum that no third atom bridges at over 80°. Formation energies have the Fermi level at the method's own valence edge, and exchange atoms with fcc Co and fcc Al. They leave out what the glass itself gained, where undoing the defect shows a gain. If the Co held all the change, its formal valence would be the charge plus 3. An atom's spin or share is that in its Voronoi cell.", "charges_tried": ["+1", "0", "−1", "−2"], "site": "5 of 6", "place_angstrom": [2.4, 2.73, 5.15], "bonds_of_the_Al_that_was_there_in_r2scan": "O at 1.86, O at 1.88, O at 1.90, O at 1.90, O at 1.94, O at 1.94 Å", "the_host_cells_atoms_by_number_of_bonds_in_r2scan": {"Al": {"4": 6, "5": 8, "6": 6}, "O": {"2": 1, "3": 45, "4": 22, "5": 2}, "Zr": {"5": 1, "6": 5, "7": 12, "8": 2}}, "structure_before_relaxing_made_from_the_r2scan_host": {"lattice_angstrom": [[10.869, -0.009, 0.049], [-0.009, 10.993, -0.006], [0.049, -0.006, 10.431]], "positions_angstrom": {"Al1": [4.54, 2.2, 2.85], "Al2": [7.23, 6.58, 1.4], "Al3": [8.77, 4.85, 7.53], "Al4": [7.01, 7.08, 8.87], "Al5": [2.07, 6.8, 0.19], "Al6": [7.71, 7.57, 6.02], "Al7": [10.61, 6.17, 1.85], "Al8": [3.78, 3.19, 8.09], "Al9": [0.81, 1.35, 6.95], "Al10": [2.2, 9.69, 9.17], "Al11": [6.32, 4.21, 2.94], "Al12": [1.89, 7.08, 7.37], "Al13": [0.9, 4.27, 7.18], "Al14": [6.48, 4.08, 9.86], "Al15": [10.73, 0.27, 9.33], "Al16": [2.63, 1.6, 0.32], "Al17": [9.0, 5.16, 4.29], "Al18": [6.86, 0.26, 3.56], "Al19": [4.09, 6.06, 8.89], "O20": [10.3, 10.08, 3.22], "O21": [1.22, 5.75, 6.29], "O22": [7.69, 0.36, 1.95], "O23": [5.91, 7.18, 5.48], "O24": [10.47, 1.78, 8.33], "O25": [1.42, 1.98, 3.73], "O26": [4.53, 3.98, 2.56], "O27": [4.63, 10.39, 7.67], "O28": [9.18, 8.86, 5.87], "O29": [0.25, 7.78, 7.9], "O30": [10.21, 2.39, 2.43], "O31": [8.55, 1.32, 4.14], "O32": [1.42, 8.1, 5.55], "O33": [4.32, 8.1, 2.23], "O34": [5.29, 10.44, 3.0], "O35": [7.63, 3.9, 8.44], "O36": [5.32, 7.36, 8.68], "O37": [1.88, 6.07, 2.02], "O38": [0.51, 9.73, 10.02], "O39": [10.82, 4.63, 1.04], "O40": [3.54, 6.63, 4.18], "O41": [6.42, 0.64, 5.35], "O42": [9.19, 2.91, 10.43], "O43": [3.74, 6.48, 6.97], "O44": [0.26, 7.19, 0.34], "O45": [8.87, 6.48, 2.0], "O46": [2.47, 8.55, 0.35], "O47": [7.41, 9.53, 4.18], "O48": [6.85, 8.86, 7.02], "O49": [2.08, 10.28, 2.38], "O50": [0.95, 1.31, 10.34], "O51": [6.52, 2.17, 9.91], "O52": [3.2, 10.86, 10.04], "O53": [3.78, 2.18, 9.52], "O54": [10.35, 4.6, 8.26], "O55": [3.42, 3.81, 6.41], "O56": [3.84, 1.22, 1.6], "O57": [3.95, 1.98, 4.45], "O58": [6.32, 2.14, 3.16], "O59": [8.75, 4.31, 5.85], "O60": [2.49, 1.23, 6.31], "O61": [0.74, 2.95, 6.05], "O62": [5.01, 1.94, 7.36], "O63": [8.09, 3.92, 3.42], "O64": [10.67, 5.2, 3.64], "O65": [2.02, 3.2, 0.94], "O66": [2.32, 4.39, 4.16], "O67": [6.96, 5.92, 10.2], "O68": [0.12, 7.64, 2.97], "O69": [9.61, 9.98, 8.11], "O70": [7.2, 0.06, 8.56], "O71": [9.12, 0.4, 10.19], "O72": [4.91, 4.48, 8.81], "O73": [3.83, 6.16, 0.27], "O74": [8.26, 1.65, 6.8], "O75": [1.89, 3.52, 8.45], "O76": [9.44, 9.06, 1.13], "O77": [2.25, 6.23, 8.94], "O78": [1.17, 10.76, 7.96], "O79": [8.04, 6.51, 7.5], "O80": [5.61, 10.26, 0.19], "O81": [6.89, 3.91, 1.23], "O82": [6.0, 4.2, 4.88], "O83": [10.73, 0.31, 5.83], "O84": [6.07, 6.02, 2.65], "O85": [2.76, 8.61, 7.89], "O86": [4.41, 9.47, 5.24], "O87": [7.09, 8.33, 1.95], "O88": [8.47, 6.82, 4.56], "O89": [7.97, 8.31, 9.63], "Zr90": [5.14, 0.71, 9.17], "Zr91": [10.55, 0.92, 3.88], "Zr92": [4.37, 0.57, 5.95], "Zr93": [3.9, 10.02, 1.46], "Zr94": [7.96, 10.5, 6.7], "Zr95": [8.28, 1.89, 8.83], "Zr96": [4.37, 5.26, 5.45], "Zr97": [0.68, 9.19, 1.63], "Zr98": [0.15, 9.37, 6.51], "Zr99": [9.99, 8.29, 9.5], "Zr100": [1.05, 3.66, 2.59], "Zr101": [7.61, 10.09, 0.36], "Zr102": [0.35, 3.29, 9.92], "Zr103": [8.88, 8.44, 3.13], "Zr104": [4.71, 8.46, 6.99], "Zr105": [7.42, 2.65, 5.23], "Zr106": [8.27, 2.4, 1.75], "Zr107": [3.98, 5.94, 2.19], "Zr108": [5.53, 8.5, 3.76], "Zr109": [1.43, 6.46, 4.34], "Co110": [2.4, 2.73, 5.15]}}, "gap_in_hse06_ev": 4.98, "gap_in_r2scan_ev": 3.8, "levels": [{"charges": "+1/0", "above_valence_edge_in_hse06_ev": 1.14, "below_conduction_edge_in_hse06_ev": 3.84, "above_valence_edge_in_r2scan_ev": 0.82}, {"charges": "0/−1", "above_valence_edge_in_hse06_ev": 2.66, "below_conduction_edge_in_hse06_ev": 2.32, "above_valence_edge_in_r2scan_ev": 2.43}, {"charges": "−1/−2", "above_valence_edge_in_hse06_ev": 4.59, "below_conduction_edge_in_hse06_ev": 0.39, "above_valence_edge_in_r2scan_ev": 3.75, "notes_on_hse06": ["Here a carrier lies mainly on the film's atoms beyond the defect's first neighbours at charge −2, in a trap that the film has anyway or that the defect made."]}], "vertical_levels": [{"from_charge": "+1", "to_charge": "0", "above_valence_edge_in_hse06_ev": 1.99, "below_conduction_edge_in_hse06_ev": 2.99}, {"from_charge": "0", "to_charge": "+1", "above_valence_edge_in_hse06_ev": 0.31, "below_conduction_edge_in_hse06_ev": 4.66}, {"from_charge": "0", "to_charge": "−1", "above_valence_edge_in_hse06_ev": 4.83, "below_conduction_edge_in_hse06_ev": 0.14}, {"from_charge": "−1", "to_charge": "0", "above_valence_edge_in_hse06_ev": 1.18, "below_conduction_edge_in_hse06_ev": 3.79}], "u_by_charge_in_hse06_ev": {"0": 1.52}, "states_in_hse06": [{"charge": "+1", "unpaired_electrons": 1, "carriers": "on or beside the defect", "lowest_of_the_charges_tried_at_fermi_levels": "below 1.14 eV", "formation_energy_in_r2scan_ev": 4.33, "correction_included_in_hse06_ev": 0.19, "bonds_of_the_added_Co": "O at 1.83, O at 1.84, O at 1.84, O at 1.87, O at 1.88, O at 1.90 Å", "atoms_with_most_spin": [{"atom": "Co110", "spin": 1.02}], "other_minima": [{"uncorrected_energy_over_this_in_hse06_ev": 0.46, "unpaired_electrons": 3}], "unpaired_electrons_tried_in_either_method": [1, 3, 5], "starts": {"HSE06": 2, "r²SCAN": 11}, "largest_force_ev_per_angstrom": 0.03}, {"charge": "0", "unpaired_electrons": 0, "carriers": "on or beside the defect", "lowest_of_the_charges_tried_at_fermi_levels": "above 1.14 eV and below 2.66 eV", "formation_energy_in_r2scan_ev": 5.15, "bonds_of_the_added_Co": "O at 1.86, O at 1.87, O at 1.89, O at 1.89, O at 1.93, O at 1.95 Å", "other_minima": [{"uncorrected_energy_over_this_in_hse06_ev": 0.29, "unpaired_electrons": 4}, {"uncorrected_energy_over_this_in_hse06_ev": 0.39, "unpaired_electrons": 2}], "unpaired_electrons_tried_in_either_method": [0, 2, 4], "starts": {"HSE06": 3, "r²SCAN": 12}, "largest_force_ev_per_angstrom": 0.008, "relaxed_positions_of_atoms_that_moved_over_0.15_angstrom": {"O23": [5.98, 7.33, 5.41], "O55": [3.26, 3.75, 6.51], "Zr96": [4.17, 5.08, 5.38]}}, {"charge": "−1", "unpaired_electrons": 3, "carriers": "on or beside the defect", "lowest_of_the_charges_tried_at_fermi_levels": "above 2.66 eV and below 4.59 eV", "formation_energy_in_r2scan_ev": 7.59, "correction_included_in_hse06_ev": 0.03, "bonds_of_the_added_Co": "O at 2.00, O at 2.07, O at 2.07, O at 2.09, O at 2.13, O at 2.18 Å", "atoms_with_most_spin": [{"atom": "Co110", "spin": 2.7}], "other_minima": [{"uncorrected_energy_over_this_in_hse06_ev": 0.73, "unpaired_electrons": 1}], "unpaired_electrons_tried_in_either_method": [1, 3], "starts": {"HSE06": 2, "r²SCAN": 13}, "largest_force_ev_per_angstrom": 0.031, "relaxed_positions_of_atoms_that_moved_over_0.15_angstrom": {"O25": [1.36, 1.88, 3.6], "O26": [4.56, 3.83, 2.52], "O37": [1.86, 6.36, 2.04], "O55": [3.59, 3.96, 6.42], "O57": [4.02, 1.73, 4.4], "O60": [2.57, 1.27, 6.55], "O66": [2.34, 4.55, 3.78], "Zr96": [4.57, 5.4, 5.55], "Zr107": [3.84, 5.73, 2.31]}}, {"charge": "−2", "unpaired_electrons": 4, "carriers": "some trapped elsewhere in the film", "lowest_of_the_charges_tried_at_fermi_levels": "above 4.59 eV", "formation_energy_in_r2scan_ev": 11.34, "correction_included_in_hse06_ev": 0.23, "bonds_of_the_added_Co": "O at 1.99, O at 2.06, O at 2.06, O at 2.10, O at 2.14, O at 2.18 Å", "atoms_with_most_spin": [{"atom": "Co110", "spin": 2.7}, {"atom": "Zr99", "spin": 0.5, "from_the_added_atom_angstrom": 7.8, "bonds": "O at 2.01, O at 2.08, O at 2.13, O at 2.15, O at 2.21, O at 2.31 Å"}, {"atom": "Zr101", "spin": 0.17, "from_the_added_atom_angstrom": 8.0, "bonds": "O at 2.05, O at 2.06, O at 2.07, O at 2.11, O at 2.19, O at 2.38, O at 2.71 Å"}], "other_minima": [{"uncorrected_energy_over_this_in_hse06_ev": 0.0, "unpaired_electrons": 2}, {"uncorrected_energy_over_this_in_hse06_ev": 0.54, "unpaired_electrons": 2, "carriers": "on or beside the defect"}], "unpaired_electrons_tried_in_either_method": [0, 2, 4], "starts": {"HSE06": 4, "r²SCAN": 13}, "largest_force_ev_per_angstrom": 0.017, "relaxed_positions_of_atoms_that_moved_over_0.15_angstrom": {"Al1": [4.56, 2.03, 2.82], "Al2": [7.15, 6.45, 1.47], "O25": [1.36, 1.89, 3.59], "O26": [4.54, 3.79, 2.51], "O37": [1.87, 6.38, 2.06], "O42": [9.23, 3.05, 10.35], "O55": [3.6, 3.96, 6.41], "O57": [3.98, 1.7, 4.39], "O60": [2.62, 1.34, 6.62], "O66": [2.35, 4.55, 3.76], "O71": [9.13, 0.58, 10.28], "O73": [3.77, 6.04, 0.37], "O83": [10.89, 0.29, 5.78], "O84": [5.95, 5.88, 2.68], "O87": [7.02, 8.17, 2.04], "Zr96": [4.58, 5.42, 5.55], "Zr106": [8.26, 2.32, 1.59], "Zr107": [3.83, 5.7, 2.31], "Co110": [2.5, 2.83, 5.09]}}]}